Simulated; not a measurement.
{"formula": "NdGa", "space_group": "Cmcm", "property": "Bader charges", "method": {"name": "r²SCAN, with Bader's analysis of the density", "program": "our DFT code", "known_error": "In our tests on ten compounds of lanthanides with 4f in the core, our DFT code's charge on the lanthanide was 0.03 to 0.08 e higher than VASP's, and no other element's differed by more."}, "notes": ["A Bader charge is not an oxidation state: in a salt it's usually smaller, and in an alloy it also counts how the atoms share the space.", "Our own script averages the atoms' charges, and gives any maximum of the density on a bond between two like atoms of a non-metal or metalloid to those atoms.", "Electrons between the atoms, as in an electride, count as an atom's unless the density has a maximum there.", "The remaining notes are on the crystal's structure and ground state.", "Nd is calculated as trivalent, with its 4f electrons held in the core, so their moment and levels are left out. Its PAW file is pslibrary's, regenerated with an added f projector that was set by agreement with VASP."], "caution": "The crystal's structure or ground state is in some doubt; see the notes after the results.", "values": {"mean_charges_e": {"Nd": 1.31, "Ga": -1.31}, "mean_basin_volumes_Å3": {"Nd": 24.1, "Ga": 28.7}}, "structure": {"cell": {"a": 4.476, "b": 11.261, "c": 4.186}, "sites": [["Nd", "4c", 0, 0.1401, 0.25], ["Ga", "4c", 0, 0.4302, 0.25]], "relaxed_in": "r²SCAN", "starting_structure": "a measured one from the Crystallography Open Database"}, "ground_state": {"method": "r²SCAN", "program": "our DFT code", "energy_above_hull_meV_per_atom": 0, "magnetic_order_without_4f_moments": "ferromagnetic"}, "notes_on_the_results": {"notes": ["The remaining notes are on the crystal's structure and ground state.", "DFT often gives a metal weak moments, outside its 4f shells, that the real one lacks, so this one's may not be real."]}, "run_times": {"this_property": ["Our DFT code, r²SCAN single point with Bader charges (4 atoms, 2,048 k-points, spin-polarised): 70 s on 16 vCPUs (AMD EPYC)."]}}